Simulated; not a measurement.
{"formula": "Np2TcIr3P4", "space_group": "P-4m2", "property": "orbital make-up of the electronic states", "method": {"name": "r²SCAN, with Löwdin's projections of the states", "program": "our DFT code", "known_error": "In our tests on 61 crystals, our DFT code and VASP agreed within 0.05 eV on a centre and 1 point on a share nine times in ten, but another choice of orbitals often changes a share by 10 to 60% of itself, and typically moves a centre by 0.1 eV, or by 0.3 for an early metal's d and 0.7 for a metal's p."}, "notes": ["Our DFT code projects the states on free atoms' orbitals, made orthogonal by Löwdin's method, and our own script averages over energy, so counts and shares are approximate.", "A shell's centre is the mean energy of the middle 80% of its filled states, over all its element's atoms, and its marks are the means around their 10% and 90% points. Its count includes its share of the bonds, so a formally empty shell has one too.", "Energies are from the Fermi level, and states are counted down to −12 eV, or −17 for Np 6d and P 3p. A shell may have gaps between its marks, so its centre is a mean and needn't be a level. Weight in a distant band can pull a mark far out, and the centre too.", "In reality the 5f states of Np are much changed by spin–orbit coupling and by correlation, which are left out, so their figures are only a rough guide.", "Densities of states are of both spins, and are converged to about 5%, except beside narrow peaks and in dips. Those at the Fermi level are averaged over about 0.1 eV, so beside a steep edge they take in its tail.", "The rest of the states lies in shells that aren't named, such as most elements' outer s, or in no orbital, as between the atoms. Most metals' empty p shells aren't projected on, so their neighbours' counts and shares take in part of that weight.", "The d shell of Np is wide enough to take in part of the neighbours' states, so its weight in the filled states and at the Fermi level can be too high.", "These states are calculated without spin–orbit coupling, which would split Ir 5d.", "The remaining notes are on the crystal's structure and ground state.", "A partly filled 5f shell has several states in r²SCAN, and a calculation can end in one that is up to 0.1 eV per atom above the lowest, with another gap and another ranking of the magnetic orders. In our tests, r²SCAN's volumes for metals with moments on uranium, plutonium or americium ran from 6% too small to 15% too large.", "The ground state's moments on neptunium are the spins alone, without the orbital moments that spin–orbit coupling brings. The real moments on neptunium, and their order, may be quite different, and in many such metals they vanish.", "DFT can miss strong correlation in the 5f bands of neptunium, so the real states at the Fermi level may be quite different.", "r²SCAN can give a metal moments that are too large, or that the real one lacks, and can choose the wrong order."], "caution": "The crystal's structure or ground state is in some doubt; see the notes after the results.", "structure": {"cell": {"a": 4.193, "c": 9.348}, "sites": [["Np", "2g", 0, 0.5, 0.2607], ["Tc", "1a", 0, 0, 0], ["Ir", "1b", 0.5, 0.5, 0], ["Ir", "2g", 0, 0.5, 0.6138], ["P", "1c", 0.5, 0.5, 0.5], ["P", "1d", 0, 0, 0.5], ["P", "2g", 0, 0.5, 0.8708]], "relaxed_in": "r²SCAN", "starting_structure": "a calculated one from the Alexandria database"}, "values": {"filled_shells": {"Np 6d": {"electrons_per_atom": 2.5, "centre_eV": null, "lower_mark_eV": null, "upper_mark_eV": -0.6}, "Np 5f": {"electrons_per_atom": 4.1, "centre_eV": -0.87, "lower_mark_eV": -2.1, "upper_mark_eV": -0.4}, "Tc 4d": {"electrons_per_atom": 6.2, "centre_eV": -2.44, "lower_mark_eV": -5.5, "upper_mark_eV": -0.7}, "Ir 5d": {"electrons_per_atom": 7.8, "centre_eV": -3.81, "lower_mark_eV": -6.5, "upper_mark_eV": -1.5}, "P 3p": {"electrons_per_atom": 3.4, "centre_eV": -5.21, "lower_mark_eV": -7.5, "upper_mark_eV": -1.5}}, "states_at_the_fermi_level_per_eV_per_atom": 0.35, "mean_states_per_eV_per_atom_in_ranges_from_the_fermi_level": {"−1.5 to 0 eV": 0.99, "−0.3 to 0 eV": 0.46, "0 to 0.3 eV": 0.39, "0 to 1.5 eV": 0.68}, "shares_at_the_fermi_level_percent": {"Np 5f": 24, "Np 6d": 20, "Tc 4d": 16, "Ir 5d": 16, "P 3p": 15, "the rest": 9}, "states_at_the_fermi_level_per_eV_per_atom_of_its_element": {"Np 6d": 0.36, "Np 5f": 0.43, "Tc 4d": 0.58, "Ir 5d": 0.19, "P 3p": 0.13}}, "ground_state": {"method": "r²SCAN", "program": "our DFT code", "energy_above_hull_meV_per_atom": 0, "magnetic_order": "antiferromagnetic"}, "notes_on_the_results": {"notes": ["Part of Np 6d lies far down, among the s bands, which pull its lower mark down to −10.6 eV, and can pull its centre too, which comes out at −3.69 eV, so neither is given as a value.", "Within 1.5 eV of the Fermi level the density of states, per eV and atom and averaged over about 0.1 eV, is highest (1.71) at +1.30 eV. Within 1.5 eV of the Fermi level it is lowest (0.24) at +0.95 eV.", "The remaining notes are on the crystal's structure and ground state.", "In its magnetic order, a distortion strains the crystal by up to 0.3% and shifts atoms by up to 0.02 Å, which is averaged out in the structure that is given."]}, "run_times": {"this_property": ["Our DFT code, r²SCAN single point with density of states (20 atoms, 180 k-points, 896-point k-mesh for the density of states, spin-polarised): 5.8 min on 16 vCPUs (Intel Xeon)."]}}